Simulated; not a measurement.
{"formula": "CdSe", "space_group": "P6_3/m", "property": "Bader charges", "method": {"name": "r²SCAN+rVV10, with Bader's analysis of the density", "program": "our DFT code", "known_error": "In our tests on over 100 crystals, our DFT code's and VASP's mean charges of an element differed by 0.01 e in the median, and by about 0.3 e at most, in perchlorates, where our DFT code's match a calculation with all the electrons."}, "notes": ["A Bader charge is not an oxidation state: in a salt it's usually smaller, and in an alloy it also counts how the atoms share the space.", "Our own script averages the atoms' charges, and gives any maximum of the density on a bond between two like atoms of a non-metal or metalloid to those atoms.", "The remaining notes are on the crystal's structure and ground state.", "The gap in r²SCAN+rVV10 is typically 20 to 30% too narrow, by our tests."], "caution": "The crystal's structure or ground state is in some doubt; see the notes after the results.", "values": {"mean_charges_e": {"Cd": 0.83, "Se": -0.83}, "mean_basin_volumes_Å3": {"Cd": 22.9, "Se": 37.2}}, "structure": {"cell": {"a": 10.439, "c": 4.421}, "sites": [["Cd", "6h", 0.0764, 0.4142, 0.25], ["Se", "6h", 0.0858, 0.6795, 0.25]], "relaxed_in": "r²SCAN+rVV10", "starting_structure": "a calculated one from the Alexandria database"}, "ground_state": {"method": "r²SCAN+rVV10", "program": "our DFT code", "energy_above_hull_meV_per_atom": 130, "magnetic_order": "none"}, "notes_on_the_results": {"notes": ["The basins leave out 14% of the cell, where the density is under 0.001 electrons per bohr³.", "The remaining notes are on the crystal's structure and ground state.", "The crystal lies 130 meV per atom above another structure of this formula, a measured one (COD 9016056) in space group P6_3mc."]}, "run_times": {"this_property": ["Our DFT code, r²SCAN+rVV10 single point with Bader charges (12 atoms, 144 k-points): 70 s on 4 vCPUs (Intel Xeon)."]}}